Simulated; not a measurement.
{"property": "migration barrier of a dopant or an impurity", "host": "HfO2", "host_structure": "polar orthorhombic", "guest": "Zr", "defect": "interstitial Zr", "charge": 2, "unpaired_electrons": 2, "choice_of_charge": "A rough first look in r²SCAN tried the charges +4, +3 and +2. This one was taken as the lowest of those over part of the gap. It needn't be the stable one at a given Fermi level.", "definition": "The highest point of the lowest path that was found on which the guest can travel without end in at least one direction, counted from the defect's lowest form (a form is a relaxed local minimum), at a fixed charge and spin. As for diffusion in equilibrium, the path needn't pass through that form, though a guest that starts there has to get out of it first. The guest may take a host atom's site while that atom stays beside it (within 3.3 Å for the lowest form, unless the path has a lower one, and about 4.7 Å on the way, or 0.3 Å more in the larger cell). It leaves out the energy to form the defect, and any trapping at others.", "method": "Plane-wave PAW DFT in our DFT code, on the host's r²SCAN lattice, with the supercell fixed and all atoms free. Forms were relaxed from many starts and joined by climbing-image elastic bands, in r²SCAN at 420 eV, in 96 sites with one mean-value k-point. The search then went on from its low forms and hops in 288 sites with the Γ point. In all it took 324 relaxations and 271 bands in r²SCAN. r²SCAN's barrier is from single points on the deciding structures, at 520 eV with one mean-value k-point. HSE06's adds to each of those the change from r²SCAN to HSE06 in the 96-site cell, where both relaxed the forms and the bands. HSE06 had no search of its own. The number of unpaired electrons was held, and a path on which it changes could be lower. A charged cell has a uniform background, and no correction, which would nearly cancel in a barrier. There is no zero-point, thermal, spin–orbit or added dispersion term.", "known_errors": "Against measured barriers of interstitials, r²SCAN missed 13 in covalent semiconductors, mostly silicon, by 0.11 eV on average (at worst 0.75 too low); 5 of H, Li and He in TiO₂, SnO₂ and In₂O₃ by 0.42 eV on average (at worst 1.15 too low); and 10 loosely measured ones, most in nitrides, by 0.43 eV on average (at worst 1.15 too low). HSE06 did about as well. None was of a halogen or in HfO₂, ZrO₂ or Al₂O₃, and a measured barrier can include trapping or be along a harder direction. The search can miss a lower form or path. A second one, with other random starts and twice the effort, moved 3 of 97 barriers by over 0.1 eV. VASP, on the same structures, came within 0.02 eV of 18 r²SCAN barriers of closed-shell defects in hosts with a gap, on average, and 0.11 at worst.", "doubts": ["Some of these results are doubtful; see the notes after them."], "migration_barrier_eV": {"r2SCAN": 2.7, "HSE06": 2.84}, "r2SCAN_barrier_is_for_travel": "within the (0 1 0) plane, to within about 0.05 eV", "directions": {"about": "These are r²SCAN's as relaxed, and those by extent count from form A. Directions and planes are in the conventional cell, and stand for their equivalents, which together may span more dimensions than one path does. All but the lowest had a lighter search, and so are upper bounds.", "r2SCAN_barriers_by_extent_of_travel_eV": {"along [0 0 1]": 2.7}}, "path": {"about": "Structures and energies here are r²SCAN's as relaxed, before the final single points, and energies count from form A. A letter stands for all of a form's copies by symmetry, and a hop may be taken either way. Up to five of the lowest forms are listed, with those on the path. Other atoms than those named may lie well off their sites.", "forms": {"A": {"r2SCAN_energy_eV": 0.0, "is": "Zr between the sites. Nearest to the guest are 7 O at 2.05 to 2.47 Å."}, "B": {"r2SCAN_energy_eV": 0.34, "is": "Zr 0.4 Å from a site of Hf, with a displaced Hf atom 2.7 Å from it. Nearest to the guest are 7 O at 2.03 to 2.53 Å."}, "C": {"r2SCAN_energy_eV": 0.36, "is": "Zr on a site of Hf, with a displaced Hf atom 2.8 Å from it. Nearest to the guest are 5 O at 2.00 to 2.21 Å and 1 O at 2.49 Å."}, "D": {"r2SCAN_energy_eV": 0.37, "is": "Zr on a site of Hf, with a displaced Hf atom 2.8 Å from it. Nearest to the guest are 6 O at 1.98 to 2.38 Å."}, "E": {"r2SCAN_energy_eV": 0.41, "is": "Zr on a site of Hf, with a displaced Hf atom 2.8 Å from it. Nearest to the guest are 6 O at 2.07 to 2.22 Å and 1 O at 2.44 Å."}}, "hops": [{"hop": 1, "between": ["A", "A"], "largest_moves": "Zr by 3.5 Å", "r2SCAN_energies_along_it_eV": [0.0, 0.22, 0.67, 2.17, 2.7, 2.37, 2.13, 1.27, 0.35, 0.0], "is_the_highest": true, "its_moments_or_occupations_change_on_the_way": true}], "a_sequence_of_hops_that_repeats": [1], "at_the_highest_saddle": "Nearest to the guest are 6 O at 2.06 to 2.40 Å and 1 Hf at 2.55 Å."}, "other_spins_with_energies_over_this_lowest_form": [{"unpaired_electrons": 0, "is_a_closed_shell": true, "lowest_form_eV": {"r2SCAN": 0.14, "HSE06": 0.1}, "top_of_its_path_eV": {"r2SCAN": 2.0, "HSE06": 2.05}}], "r2SCAN_as_relaxed_by_sites_in_the_supercell_eV": {"96": 2.19, "288": 2.7, "96, for the larger cell's form and saddle": 2.31}, "structures": {"about": "The cells are the host's r²SCAN ones. The atoms are those within 4.5 Å of the guest, in Å from it, as r²SCAN relaxed them. The saddle needn't lie beside the lowest form.", "space_group": "Pca2_1 (29)", "conventional_cell_ang": [[5.246, 0.0, 0.0], [0.0, 5.03, 0.0], [0.0, 0.0, 5.059]], "supercell_ang": [[10.493, 0.0, 10.118], [10.493, 0.0, -10.118], [0.0, 15.091, -10.118]], "lowest_form": ["Zr 0.00 0.00 0.00", "O 1.01 1.21 -1.32", "O -1.07 -1.17 -1.44", "O -1.41 -1.27 1.09", "O -0.57 1.44 1.57", "O 1.23 -1.53 1.13", "O -1.65 1.42 -0.88", "O 1.52 -1.34 -1.41", "O 1.95 0.84 1.50", "Hf 0.30 -0.20 2.67", "Hf 0.00 2.78 -0.26", "Hf -0.09 -2.79 -0.09", "Hf 2.80 -0.17 -0.17", "Hf -2.85 -0.24 -0.18", "Hf 0.35 -0.18 -2.92", "O -3.24 0.80 1.60", "O -0.62 1.47 -3.54", "O 1.35 3.52 1.07", "O 3.53 1.50 -0.96", "O -1.10 -1.26 3.66", "O -0.63 -3.62 1.67", "Hf -2.32 2.47 2.31", "O -1.82 -3.58 -0.91", "O -1.28 3.88 1.05", "O 2.06 0.80 -3.60", "O 1.58 3.63 -1.48", "Hf -2.39 -2.60 2.39", "O 1.58 -1.54 3.67", "O 3.96 -1.22 1.10", "O -3.75 -1.62 -1.47", "O -1.12 3.92 -1.52", "O -1.26 -1.19 -4.00", "Hf -2.32 2.47 -2.75", "Hf -2.32 -2.56 -2.73", "O -3.99 -1.57 1.08", "O 0.91 0.84 4.28", "O 0.85 -4.27 -0.97", "Hf 2.91 2.48 2.31"], "highest_saddle": ["Zr 0.00 0.00 0.00", "O 1.80 -0.82 0.58", "O 0.68 1.85 -0.67", "O -0.94 -1.79 0.61", "O -0.27 1.11 1.95", "O 0.46 -1.35 -1.80", "O -2.06 1.17 -0.36", "Hf -2.17 -0.09 1.32", "Hf 1.66 0.37 -1.96", "Hf 1.04 -2.68 1.05", "O -0.12 1.20 -2.93", "Hf 1.11 2.77 1.09", "O -2.09 -0.84 -2.33", "Hf -1.29 -2.54 -1.54", "O 2.97 1.19 -0.56", "Hf -1.12 2.62 -1.58", "O 0.51 -1.59 2.89", "O 2.44 1.54 2.12", "O -3.49 -0.95 0.16", "O -0.72 3.58 0.28", "Hf 1.42 0.14 3.43", "Hf 3.77 0.16 0.99", "O -0.04 -3.93 -0.31", "O -2.18 -0.82 3.20", "O -3.00 1.51 2.28", "O 3.21 -0.85 -2.44", "Hf -3.80 0.19 -1.62", "O -2.77 1.60 -2.82", "O 2.61 -3.46 -0.29", "O 3.19 -0.79 2.86", "O 2.59 1.79 -3.04", "Hf -1.57 0.22 -4.13", "O -2.69 -3.52 -0.32", "Hf -1.30 2.50 3.45", "O 0.49 3.69 -2.51"]}, "notes_on_the_results": {"doubts": ["The search reached its limit of time before it had tried every likely hop, so a lower path is likelier than usual.", "r²SCAN's barrier changed by +0.51 eV from the smaller supercell to the larger, so it may not be converged in the cell's size.", "If the spin changes on the way, to 0 unpaired electrons, the barrier in r²SCAN could be as low as 2.00 eV. The crossing between the spins wasn't calculated.", "If the spin changes on the way, to 0 unpaired electrons, the barrier in HSE06 could be as low as 2.05 eV. The crossing between the spins wasn't calculated."]}, "warnings_in_any_run_including_those_set_aside": {"cutoff_below_recommended": "The cutoff of 420 eV is below the recommended 500 eV.", "changed_orbitals": "An atom's p, d or f electrons moved to other orbitals or atoms between two SCF runs.", "changed_spin": "The magnetic moment of an atom or the cell changed by 0.7 Bohr magnetons between two SCF runs.", "lost_moment": "An atom or the cell lost its initial magnetic moment.", "neb_electronic_states": "The barrier may be based on energies from two different electronic states.", "neb_end_point": "The last end point is at least 0.761 eV higher than another geometry on the same side of the energy maximum, so the barrier from this end point is underestimated.", "barrier_in_doubt": "The path is highest at an end point, so it has no barrier, to the accuracy of force_tolerance.", "gap_may_close": "The band gap may be spurious or overestimated because this calculation uses exact exchange with too few k-points."}, "run_times": ["a first look at one charge, with several r²SCAN relaxations side by side, in our DFT code (97 atoms): 766 s on 16 vCPUs (AMD EPYC).", "a stretch of the search, which is many r²SCAN relaxations and elastic bands, in our DFT code, 21 runs (97 to 289 atoms): 508 to 7,637 s each on 16 vCPUs (AMD EPYC, Intel Xeon).", "r²SCAN single point, in our DFT code, 6 runs (97 atoms): 18 to 34 s each on 16 vCPUs (AMD EPYC).", "a stretch of the search, which is many r²SCAN relaxations and elastic bands, in our DFT code, 7 runs (289 atoms): 2,512 to 7,758 s each on 32 vCPUs (AMD EPYC).", "r²SCAN single point, at the higher cutoff and on the finer mesh, in our DFT code, 9 runs (289 atoms): 132 to 378 s each on 16 vCPUs (AMD EPYC).", "relaxations in r²SCAN and then in HSE06, in our DFT code, 3 runs (97 atoms): 215 to 316 s each on 16 vCPUs (AMD EPYC, Intel Xeon).", "elastic bands in r²SCAN and then in HSE06, with their ends' relaxations, in our DFT code, 6 runs (97 atoms): 1,311 to 3,646 s each on 16 vCPUs (AMD EPYC).", "HSE06 single point, in our DFT code, 2 runs (97 atoms): 85 to 220 s each on 16 vCPUs (AMD EPYC).", "r²SCAN single points that test a closed shell against spin-polarised states, in our DFT code (289 atoms): 1,129 s on 16 vCPUs (AMD EPYC).", "r²SCAN and HSE06 single points that test a closed shell against spin-polarised states, in our DFT code, 2 runs (97 atoms): 1,756 to 2,061 s each on 16 vCPUs (AMD EPYC)."]}